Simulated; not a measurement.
{"material": "amorphous Si₈₃La₁₇ oxynitride with 66% N", "family": "silicate glasses and oxynitrides", "design": {"base": "Si", "second": "La", "second_percent": 17, "third": null, "third_percent": 0, "fourth": null, "fourth_percent": 0, "nitrogen": 66}, "nominal_atomic_percent": {"La": 6.97, "N": 38.95, "O": 20.06, "Si": 34.02}, "method": "One cell of this glass, which learned potentials quenched from the melt and DFT then relaxed. One cell's values scatter about the glass's. Springs kept the hot anions from pairing. So fast a quench leaves more disorder than a real glass has, and the composition may really crystallise or unmix. VASP then calculated the cells in r²SCAN+rVV10 at one k-point, without spin. A cell counts as relaxed if no force is over 0.15 eV/Å. A learned potential proposes how the ions follow a strain or a field, and directions in which it slides are pinned. That can leave one cell's modulus a fifth too high. The moduli are Voigt's averages, an upper bound. Neighbours are counted within 1.32 times the cation's usual distance to its three nearest anions, and their means are over the cations. The mean bond length averages each kind of bond's median. The formation energy is from the elements' crystals and molecules, whose runs had their own cutoff and k-meshes, with no correction. The electrons' responses are plain r²SCAN's. The spectrum is of independent electrons on a finer mesh, with the empty bands raised by HSE06's shift. Tauc's line is fitted where α is 30,000 to 200,000 per cm, and no gap is given where it ends well below the cells' lowest transitions. The index is at 633 nm, from ε∞ in a finite field, with that spectrum's dispersion.", "check_against_measurements": {"summary": "Against measurements on dense films and bulk glasses of oxides and oxynitrides, this method's mean error, and its root-mean-square error in a change, were: density 1% low and 5% (45 cases); Young's modulus 18% low and 21% (29 cases); index 1% high and 3% (34 cases); dielectric constant κ 3% low and 37% (76 cases); Tauc gap 13% low and 23% (31 cases, and 1 with no value). Over amorphous materials of all sorts, they were 1% high and 2% for 50 bond lengths, and 1% high and 13% for 53 coordination numbers. No formation energy or thermal conductivity was compared.", "properties": {"density": {"bar": "met", "least_change_taken_as_resolved": "12%"}, "Young's modulus": {"bar": "missed, with an error in a change of 21% (23% among films), against a bar of 11% and 64% for predicting no change", "least_change_taken_as_resolved": "26%"}, "refractive index": {"bar": "missed, with an error in a change of 4.1% among films, against a bar of 3.5% and 19% for predicting no change", "least_change_taken_as_resolved": "7%"}, "dielectric constant κ": {"bar": "missed, with an error in a change of 37% (45% among films), against a bar of 15% and 90% for predicting no change", "least_change_taken_as_resolved": "57%"}, "Tauc gap": {"bar": "missed, with an error in a change of 23%, against a bar of 9% and 39% for predicting no change", "least_change_taken_as_resolved": "26%"}, "mean bond length": {"bar": "missed, with an error in a change of 2.7% among films, against a bar of 2% and 22% for predicting no change", "least_change_taken_as_resolved": "4%"}, "mean coordination number": {"bar": "missed, with an error in a change of 13% (15% among films), against a bar of 10% and 69% for predicting no change", "least_change_taken_as_resolved": "17%"}}}, "atoms_in_the_cell": {"La": 7, "N": 39, "O": 20, "Si": 34}, "density_g_per_cm3": 3.536, "youngs_modulus_gpa": 154.739, "mean_coordination": 4.561, "mean_bond_length_angstrom": 1.959, "formation_energy_ev_per_atom": -1.822, "static_dielectric_constant": 9.664, "refractive_index": 1.929, "tauc_gap_ev": 4.575, "bulk_modulus_gpa": 115.237, "shear_modulus_gpa": 60.625, "electronic_dielectric_constant": 3.619, "hse06_gap_between_levels_at_gamma_ev": 4.107, "failures": [], "structure_from_the_learned_potential": {"cubic_cell_side_angstrom": 10.966, "positions_angstrom": {"La": [[0.954, 5.876, 0.345], [9.553, 8.904, 5.67], [1.874, 8.709, 8.457], [6.092, 2.257, 5.115], [6.851, 6.065, 5.786], [2.807, 2.352, 1.942], [0.437, 5.064, 4.817]], "N": [[3.756, 10.541, 1.897], [7.991, 1.521, 6.984], [1.092, 8.81, 1.682], [10.432, 3.151, 6.333], [9.017, 5.831, 9.597], [6.943, 9.523, 1.564], [7.35, 8.019, 4.014], [9.623, 10.443, 1.055], [3.899, 1.495, 4.04], [5.425, 10.156, 3.786], [0.087, 1.17, 8.075], [0.932, 9.839, 6.463], [1.16, 0.619, 1.994], [5.027, 5.25, 1.95], [0.65, 7.936, 4.415], [4.112, 3.391, 5.809], [2.465, 9.933, 3.973], [10.908, 6.544, 7.44], [7.14, 1.087, 0.507], [4.407, 6.079, 7.007], [6.558, 2.834, 9.291], [2.256, 6.403, 8.997], [0.417, 4.185, 8.877], [4.889, 3.132, 0.065], [3.983, 4.3, 8.594], [5.409, 8.451, 6.082], [9.028, 9.87, 7.867], [10.064, 7.609, 0.375], [7.494, 10.335, 5.576], [7.597, 6.549, 1.402], [6.946, 4.603, 3.69], [9.142, 3.116, 8.835], [0.461, 9.781, 10.051], [6.54, 9.875, 8.215], [10.264, 4.205, 0.406], [2.245, 1.356, 6.416], [8.156, 7.402, 7.421], [7.521, 3.758, 1.087], [5.227, 7.925, 2.162]], "O": [[1.868, 3.17, 4.151], [8.484, 2.592, 4.581], [2.748, 6.958, 2.601], [2.274, 0.33, 9.059], [7.051, 3.9, 6.864], [9.065, 5.3, 5.175], [7.764, 8.149, 10.025], [9.648, 1.978, 1.815], [0.202, 1.455, 10.685], [2.762, 4.467, 0.781], [4.37, 8.05, 8.635], [4.345, 1.717, 8.374], [10.302, 0.668, 5.486], [9.582, 4.22, 2.932], [2.015, 4.858, 6.754], [0.429, 6.117, 2.585], [4.624, 6.002, 10.36], [2.735, 8.002, 5.998], [4.487, 6.512, 4.418], [3.917, 10.306, 7.397]], "Si": [[7.934, 10.747, 0.979], [4.861, 3.022, 9.239], [6.445, 9.257, 4.843], [1.166, 7.524, 2.87], [7.89, 8.781, 8.521], [8.505, 4.21, 4.125], [10.637, 2.856, 7.974], [4.167, 7.293, 5.825], [7.737, 10.771, 7.197], [3.196, 0.776, 7.776], [2.014, 10.154, 2.248], [9.399, 6.543, 8.109], [1.689, 9.021, 5.181], [10.659, 0.88, 1.197], [5.25, 9.625, 2.108], [3.675, 4.505, 6.94], [7.667, 2.907, 8.03], [0.639, 0.408, 9.519], [7.0, 7.916, 2.327], [1.172, 5.488, 8.058], [6.786, 5.048, 2.022], [9.341, 1.973, 5.854], [3.98, 6.171, 8.821], [4.329, 4.762, 0.453], [9.231, 3.515, 1.485], [2.913, 2.384, 5.138], [10.71, 9.13, 0.499], [0.652, 0.548, 6.548], [3.893, 10.835, 3.705], [5.11, 9.175, 7.663], [4.326, 6.656, 2.759], [6.658, 2.605, 0.073], [9.838, 4.317, 9.78], [8.578, 7.002, 10.92]]}}, "structure_relaxed_by_dft": {"cubic_cell_side_angstrom": 10.947, "positions_angstrom": {"La": [[0.954, 5.886, 0.317], [9.519, 8.89, 5.607], [1.857, 8.707, 8.429], [6.107, 2.162, 5.085], [6.812, 6.037, 5.803], [2.772, 2.371, 1.929], [0.427, 5.073, 4.822]], "N": [[3.746, 10.512, 1.879], [7.979, 1.537, 6.973], [1.087, 8.782, 1.67], [10.431, 3.138, 6.317], [9.036, 5.832, 9.579], [6.928, 9.501, 1.566], [7.347, 8.022, 4.023], [9.606, 10.427, 1.055], [3.887, 1.504, 4.01], [5.404, 10.139, 3.776], [0.084, 1.163, 8.053], [0.918, 9.818, 6.434], [1.157, 0.614, 1.992], [5.012, 5.23, 1.96], [0.631, 7.909, 4.4], [4.15, 3.356, 5.81], [2.454, 9.909, 3.954], [10.898, 6.503, 7.387], [7.111, 1.082, 0.532], [4.397, 6.072, 6.996], [6.55, 2.814, 9.292], [2.25, 6.409, 8.973], [0.433, 4.175, 8.868], [4.883, 3.131, 0.083], [3.994, 4.3, 8.591], [5.399, 8.441, 6.075], [9.027, 9.866, 7.826], [10.046, 7.587, 0.411], [7.428, 10.389, 5.555], [7.582, 6.534, 1.393], [6.925, 4.611, 3.695], [9.131, 3.118, 8.817], [0.454, 9.764, 10.037], [6.535, 9.859, 8.202], [10.257, 4.197, 0.421], [2.243, 1.352, 6.391], [8.159, 7.402, 7.391], [7.508, 3.744, 1.104], [5.227, 7.901, 2.17]], "O": [[1.88, 3.205, 4.148], [8.467, 2.598, 4.574], [2.744, 6.944, 2.577], [2.257, 0.332, 9.044], [7.027, 3.908, 6.873], [9.041, 5.301, 5.199], [7.795, 8.156, 9.998], [9.64, 1.978, 1.84], [0.192, 1.458, 10.669], [2.744, 4.459, 0.774], [4.374, 8.026, 8.629], [4.336, 1.71, 8.377], [10.266, 0.659, 5.463], [9.568, 4.231, 2.946], [2.033, 4.825, 6.737], [0.453, 6.067, 2.579], [4.605, 6.004, 10.359], [2.719, 7.98, 5.986], [4.476, 6.496, 4.414], [3.902, 10.286, 7.389]], "Si": [[7.916, 10.721, 0.986], [4.853, 3.015, 9.24], [6.425, 9.253, 4.837], [1.158, 7.495, 2.858], [7.898, 8.775, 8.487], [8.481, 4.22, 4.131], [10.629, 2.851, 7.96], [4.159, 7.286, 5.819], [7.725, 10.769, 7.183], [3.182, 0.783, 7.761], [2.01, 10.127, 2.228], [9.386, 6.511, 8.059], [1.676, 8.999, 5.16], [10.64, 0.882, 1.202], [5.237, 9.598, 2.101], [3.699, 4.482, 6.93], [7.651, 2.907, 8.025], [0.618, 0.406, 9.498], [6.997, 7.894, 2.333], [1.181, 5.472, 8.033], [6.775, 5.04, 2.03], [9.323, 1.976, 5.846], [3.976, 6.181, 8.811], [4.32, 4.755, 0.464], [9.224, 3.516, 1.499], [2.924, 2.393, 5.126], [10.691, 9.105, 0.497], [0.646, 0.547, 6.521], [3.878, 10.82, 3.687], [5.105, 9.162, 7.659], [4.318, 6.631, 2.753], [6.644, 2.603, 0.086], [9.833, 4.302, 9.774], [8.572, 6.985, 10.898]]}}, "run_times": ["melt and quench on the learned potential PET-MAD-S 1.6 (with VASP's single points, to correct its pressure), 6 runs (100 atoms): 5,466 to 6,110 s each on 4 vCPUs (AMD EPYC, Intel Xeon).", "r²SCAN+rVV10 relaxation in VASP, 6 runs (100 atoms): 366 to 1,448 s each on 16 vCPUs (AMD EPYC, Intel Xeon).", "r²SCAN response to a field in VASP, 4 runs (100 atoms): 1,220 to 3,345 s each on 16 vCPUs (AMD EPYC, Intel Xeon).", "r²SCAN+rVV10 force constants in VASP, 4 runs (100 atoms): 576 to 861 s each on 16 vCPUs (AMD EPYC, Intel Xeon).", "r²SCAN+rVV10 elastic constants in VASP, 6 runs (100 atoms): 961 to 1,988 s each on 16 vCPUs (AMD EPYC, Intel Xeon).", "HSE06 levels in VASP, 4 runs (100 atoms): 222 to 311 s each on 16 vCPUs (AMD EPYC).", "r²SCAN optical spectrum in VASP, 4 runs (100 atoms): 490 to 1,021 s each on 16 vCPUs (AMD EPYC, Intel Xeon)."]}